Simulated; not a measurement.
{"material": "amorphous As₁₆Sn₁₃Se₇₁", "family": "infrared chalcogenide glasses", "design": {"base": "Se", "second": "Sn", "second_percent": 13, "third": "As", "third_percent": 16, "fourth": null, "fourth_percent": 0}, "nominal_atomic_percent": {"As": 16.0, "Se": 71.0, "Sn": 13.0}, "method": "One cell of this glass, which learned potentials quenched from the melt and DFT then relaxed. One cell's values scatter about the glass's. The melts were cooled under a load, which was chosen to bring six trial glasses near their measured densities. So fast a quench leaves more disorder than a real glass has, and the composition may really crystallise or unmix. VASP then calculated the cells in r²SCAN+rVV10 at one k-point, without spin. A learned potential proposes how the ions follow a strain or a field, and directions in which it slides are pinned. That can leave one cell's modulus a fifth too high. The moduli are Voigt's averages, an upper bound. Neighbours are counted within 0.4 Å of the sum of their covalent radii but not across four-membered rings, and their means are over the atoms. The mean bond length averages each kind of bond's median. The formation energy is from the elements' crystals and molecules, with no correction. The electrons' responses are plain r²SCAN's. The spectrum is of independent electrons on a finer mesh, with the empty bands raised by HSE06's shift. Tauc's line is fitted where α is 100,000 to 400,000 per cm. The index is at 1550 nm, from that spectrum alone. The index leaves out the defects' absorption, below the Tauc gap or under 0.25 eV in r²SCAN. A nearly gapless cell's index can be a fifth from the others'.", "check_against_measurements": {"summary": "Against measurements on chalcogenide films and glasses, this method's mean error, and its root-mean-square error in a change, were: density 3% low and 4% (32 cases, and 1 with no value); Young's modulus 14% low and 20% (32 cases); index 7% high and 11% (18 cases); dielectric constant κ 4% high and 24% (8 cases, and 2 with no value); Tauc gap 22% low and 29% (27 cases). Over amorphous materials of all sorts, they were 1% high and 2% for 50 bond lengths, and 1% high and 13% for 53 coordination numbers. Between like materials the Tauc gap did no better than predicting no change. There were too few cases to judge dielectric constant κ. No formation energy or thermal conductivity was compared.", "properties": {"density": {"bar": "met", "least_change_taken_as_resolved": "10%"}, "Young's modulus": {"bar": "missed, with an error in a change of 20%, against a bar of 13% and 44% for predicting no change", "least_change_taken_as_resolved": "22%"}, "refractive index": {"bar": "missed, with an error in a change of 11%, against a bar of 3.5% and 22% for predicting no change", "least_change_taken_as_resolved": "13%"}, "mean bond length": {"bar": "missed, with an error in a change of 2.7% among films, against a bar of 2% and 22% for predicting no change", "least_change_taken_as_resolved": "4%"}, "mean coordination number": {"bar": "missed, with an error in a change of 13% (15% among films), against a bar of 10% and 69% for predicting no change", "least_change_taken_as_resolved": "17%"}}, "failed": {"Tauc gap, between like materials": "an error in a change of 29%, against a bar of 9% and 24% for predicting no change"}}, "atoms_in_the_cell": {"As": 16, "Se": 71, "Sn": 13}, "density_g_per_cm3": 4.531, "youngs_modulus_gpa": 15.859, "mean_coordination": 2.52, "mean_bond_length_angstrom": 2.489, "formation_energy_ev_per_atom": -0.105, "bulk_modulus_gpa": 12.928, "shear_modulus_gpa": 6.121, "failures": [], "structure_from_the_learned_potential": {"cubic_cell_side_angstrom": 14.377, "positions_angstrom": {"As": [[0.393, 2.637, 13.453], [6.09, 12.571, 11.477], [13.07, 7.997, 4.589], [2.996, 12.554, 2.793], [10.186, 14.189, 1.03], [4.007, 11.058, 8.777], [9.429, 3.862, 14.274], [8.149, 7.693, 1.235], [7.307, 14.361, 2.824], [9.955, 0.749, 8.79], [12.763, 10.406, 0.396], [7.024, 1.818, 13.258], [4.819, 4.067, 0.964], [6.698, 14.079, 8.419], [8.119, 5.373, 12.732], [11.503, 12.282, 10.652]], "Se": [[7.755, 1.838, 9.021], [0.418, 0.215, 3.793], [4.171, 11.313, 4.492], [1.159, 7.774, 2.37], [4.436, 2.98, 9.656], [6.577, 8.83, 2.691], [9.683, 9.345, 4.242], [7.556, 2.875, 1.033], [10.221, 10.269, 7.604], [2.716, 4.734, 14.24], [1.153, 3.893, 3.842], [0.286, 7.272, 9.81], [0.488, 10.216, 6.984], [7.166, 5.3, 7.815], [11.529, 8.801, 2.916], [6.587, 6.424, 14.273], [2.29, 14.232, 6.735], [11.97, 5.292, 2.576], [7.239, 2.947, 4.702], [6.498, 6.792, 6.147], [3.342, 0.862, 0.48], [11.811, 3.473, 6.196], [11.957, 6.446, 12.173], [12.829, 1.656, 12.488], [4.204, 8.972, 7.54], [11.231, 13.028, 6.097], [13.376, 10.331, 5.171], [8.852, 5.976, 2.737], [8.785, 8.567, 10.611], [11.333, 12.326, 2.091], [12.831, 5.495, 6.85], [4.556, 12.388, 0.943], [14.143, 8.623, 13.769], [12.924, 13.464, 9.044], [2.184, 2.384, 11.884], [1.245, 11.014, 2.243], [1.796, 6.231, 11.278], [9.516, 11.731, 9.243], [2.91, 10.221, 10.767], [11.331, 7.136, 6.03], [10.038, 0.673, 6.343], [4.898, 14.104, 9.977], [7.401, 12.509, 4.384], [5.77, 6.897, 10.307], [6.985, 9.982, 13.091], [1.139, 12.095, 12.578], [2.893, 5.739, 7.201], [11.069, 2.757, 9.335], [8.22, 13.42, 11.488], [13.396, 12.473, 13.545], [12.721, 1.008, 3.12], [12.7, 6.008, 9.971], [12.719, 10.235, 10.335], [13.178, 4.671, 0.64], [1.58, 0.548, 10.568], [7.95, 13.341, 0.713], [9.354, 1.985, 12.739], [3.489, 3.702, 6.257], [1.014, 0.82, 0.607], [9.632, 8.063, 8.519], [4.541, 5.584, 2.796], [9.563, 0.849, 3.128], [5.391, 0.516, 6.584], [0.034, 14.044, 6.109], [4.179, 2.081, 2.279], [2.221, 7.379, 4.485], [10.55, 10.078, 13.866], [6.387, 3.853, 12.093], [3.639, 8.458, 14.017], [0.252, 3.322, 8.548], [6.253, 10.758, 9.642]], "Sn": [[11.091, 8.819, 11.732], [1.712, 10.209, 14.214], [2.388, 1.977, 8.272], [5.045, 9.021, 11.593], [9.866, 11.942, 4.173], [5.454, 9.998, 0.764], [13.358, 1.526, 9.95], [6.045, 3.036, 7.021], [13.012, 3.424, 3.956], [6.763, 5.325, 4.045], [1.048, 5.276, 1.715], [3.684, 5.488, 9.669], [2.603, 9.638, 5.652]]}}, "structure_relaxed_by_dft": {"cubic_cell_side_angstrom": 14.518, "positions_angstrom": {"As": [[0.438, 2.658, 13.416], [6.077, 12.591, 11.683], [13.269, 8.407, 4.571], [3.568, 12.458, 2.912], [10.365, 14.158, 1.172], [3.969, 11.094, 8.881], [9.58, 3.727, 14.404], [8.441, 7.383, 1.286], [7.34, 14.428, 2.752], [9.987, 0.817, 8.916], [12.894, 10.249, 0.521], [7.139, 1.703, 13.461], [4.8, 3.815, 1.01], [6.645, 14.281, 8.723], [8.239, 5.253, 12.847], [11.619, 12.501, 10.775]], "Se": [[7.78, 1.886, 9.181], [0.088, 0.542, 3.673], [4.649, 10.908, 4.431], [1.319, 7.877, 2.346], [4.408, 3.055, 9.716], [6.936, 8.75, 2.652], [9.72, 9.561, 4.793], [7.709, 2.809, 1.057], [10.147, 10.599, 7.715], [2.866, 4.681, 14.334], [1.025, 4.093, 3.785], [0.349, 7.424, 9.902], [0.655, 10.711, 6.611], [7.176, 5.349, 7.78], [11.256, 8.741, 3.242], [6.766, 6.272, 14.489], [2.012, 14.496, 6.6], [12.202, 5.82, 2.022], [7.116, 2.75, 4.879], [6.37, 6.691, 6.051], [3.113, 0.619, 0.668], [11.882, 4.203, 5.976], [12.09, 6.689, 12.2], [12.989, 1.676, 12.499], [4.017, 8.97, 7.689], [11.204, 13.252, 6.198], [13.599, 10.8, 4.88], [9.006, 5.691, 2.919], [8.813, 8.599, 10.628], [11.415, 12.268, 2.269], [13.392, 5.799, 6.82], [4.901, 12.253, 0.902], [14.478, 8.705, 14.007], [12.901, 13.661, 9.053], [2.277, 2.127, 11.946], [1.55, 11.238, 2.379], [1.816, 6.379, 11.414], [9.553, 11.931, 9.521], [2.961, 10.315, 10.937], [12.35, 7.905, 6.721], [9.854, 0.654, 6.487], [4.885, 14.215, 10.33], [7.37, 12.727, 4.47], [5.765, 6.901, 10.43], [7.173, 9.908, 13.087], [1.05, 12.159, 12.872], [2.812, 5.833, 7.349], [11.194, 2.818, 9.315], [8.153, 13.55, 11.686], [13.695, 12.467, 14.229], [12.608, 1.498, 2.99], [12.895, 6.165, 10.045], [12.796, 10.433, 10.424], [13.557, 4.859, 0.315], [1.525, 0.46, 10.489], [8.142, 13.282, 0.77], [9.457, 1.838, 12.879], [3.442, 3.813, 6.338], [0.808, 0.925, 0.629], [9.635, 8.276, 8.502], [4.628, 5.458, 2.762], [9.595, 0.73, 3.204], [5.167, 0.58, 6.989], [14.286, 14.451, 5.992], [3.931, 1.979, 2.392], [2.214, 7.323, 4.523], [10.692, 10.05, 14.018], [6.496, 3.752, 12.237], [3.785, 8.521, 14.151], [0.221, 3.344, 8.57], [6.237, 10.791, 9.722]], "Sn": [[11.122, 9.012, 11.743], [1.897, 10.345, 14.483], [2.366, 1.983, 8.258], [5.115, 9.068, 11.667], [9.845, 12.12, 4.322], [5.781, 9.852, 0.697], [13.458, 1.563, 9.95], [5.952, 3.094, 7.216], [12.984, 3.986, 3.685], [6.805, 5.107, 4.065], [1.176, 5.398, 1.604], [3.65, 5.543, 9.792], [2.721, 9.63, 5.533]]}}, "run_times": ["melt and quench on a learned NEP in LAMMPS, and an anneal on PET-MAD-S 1.6, 6 runs (100 atoms): 1,232 to 1,311 s each on 4 vCPUs (AMD EPYC).", "r²SCAN+rVV10 relaxation in VASP, 6 runs (100 atoms): 583 to 1,482 s each on 16 vCPUs (AMD EPYC, Intel Xeon).", "r²SCAN response to a field in VASP, 2 runs (100 atoms): 975 to 1,640 s each on 16 vCPUs (AMD EPYC, Intel Xeon).", "r²SCAN+rVV10 force constants in VASP, 2 runs (100 atoms): 502 to 562 s each on 16 vCPUs (AMD EPYC, Intel Xeon).", "r²SCAN+rVV10 elastic constants in VASP, 6 runs (100 atoms): 795 to 1,240 s each on 16 vCPUs (AMD EPYC, Intel Xeon).", "HSE06 levels in VASP, 4 runs (100 atoms): 183 to 252 s each on 16 vCPUs (AMD EPYC, Intel Xeon).", "r²SCAN optical spectrum in VASP, 4 runs (100 atoms): 497 to 853 s each on 16 vCPUs (AMD EPYC, Intel Xeon).", "r²SCAN response to a field in VASP, with no result, 2 runs: 105 to 7,792 s each on 16 vCPUs (AMD EPYC)."]}